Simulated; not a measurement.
{"formula": "LiSr2Fe2N3", "space_group": "C2/c", "property": "relaxed structure and formation energy", "method": {"name": "r²SCAN", "program": "dft", "known_error": "On compounds other than oxides and halides in our tests, it missed measured formation enthalpies by 0.06 eV per atom and volumes by 1.6% on average. Its competing phases and elements may have used any of our builds. Put on one zero, their energies agreed within 0.13 meV per atom in nine of ten, but about one magnetic run in fifty ended in another state."}, "notes": ["A learned potential took the relaxation's first steps, and DFT finished it. No distortion of lower symmetry was looked for, except any that an order of spins or orbitals brings, so the crystal may be unstable against one.", "The hull is built from a list of measured and predicted phases of these elements, in the same method. Most of those were relaxed by a learned potential and then loosely by DFT, which in a few left the potential's cell as it was.", "In our tests the cohesive energies of 22 transition metals missed by 0.4 eV per atom on average, and a compound carries its elements' errors in proportion.", "A label such as N1 counts that element's sites, in the structure's order.", "Our list of phases has no other structure of this formula, so none was compared.", "r²SCAN can choose the wrong magnetic order, or give one to a crystal that really has none."], "caution": "Some of these results are doubtful; see the notes after them.", "values": {"formation_energy_eV_per_atom": -0.705, "energy_above_hull_meV_per_atom": 0, "cohesive_energy_eV_per_atom": 4.31, "band_gap_eV": 0.68, "gap_is_direct": false, "least_direct_gap_eV": 0.84, "density_g_per_cm3": 4.56, "volume_Å3_per_atom": 15.28, "magnetic_order": "antiferromagnetic", "kind_of_order_is_decided_in_this_method": true, "net_moment_μB_per_formula_unit": 0.0, "dimensions_of_bonding": 3, "is_polar": false, "nearest_neighbours_Å": {"Fe–N": 1.86, "Li–N": 1.98, "Sr–N": 2.57}, "neighbours": {"Li": "2 N at 1.98 Å (149° apart)", "Sr": "5 N at 2.57 to 2.76 Å", "Fe": "3 N (1 at 1.86, 1 at 1.89 and 1 at 1.92 Å), 2 Fe at 2.41 and 2.61 Å and 1 Li at 2.55 Å", "N1": "2 Fe at 1.86 Å (89° apart) and 4 Sr (2 at 2.66 and 2 at 2.76 Å)", "N2": "2 Fe at 1.89 and 1.92 Å, 1 Li at 1.98 Å and 3 Sr (1 at 2.57, 1 at 2.71 and 1 at 2.73 Å)"}, "shortest_distances_of_other_pairs_Å": {"Li–Sr": 3.18, "Sr–Fe": 3.19, "Sr–Sr": 3.61}, "lowest_mixture_of_other_formulas": [{"formula": "Sr3FeN3", "space_group": "P6_3/m", "share_of_atoms": 0.438, "formation_energy_eV_per_atom": -0.805, "structure_is_from": "the Materials Project"}, {"formula": "Li3FeN2", "space_group": "Ibam", "share_of_atoms": 0.25, "formation_energy_eV_per_atom": -0.563, "structure_is_from": "the Materials Project"}, {"formula": "Sr3Fe3N5", "space_group": "P-1", "share_of_atoms": 0.229, "formation_energy_eV_per_atom": -0.65, "structure_is_from": "the Materials Project"}, {"formula": "Fe", "share_of_atoms": 0.083}], "energy_above_that_mixture_meV_per_atom": -63}, "structure": {"cell": {"a": 6.56, "b": 11.387, "c": 6.558, "beta": 93.45}, "sites": [["Li", "4e", 0, 0.1855, 0.25], ["Sr", "8f", 0.2452, 0.0664, 0.901], ["Fe", "8f", 0.1305, 0.2956, 0.6076], ["N", "4e", 0, 0.5878, 0.25], ["N", "8f", 0.1375, 0.1389, 0.5152]], "relaxed_in": "r²SCAN", "before_relaxation": {"source": "a calculated one from the Materials Project", "space_group": "C2/c", "cell": {"a": 6.539, "b": 11.257, "c": 6.551, "beta": 92.19}, "sites": [["Li", "4e", 0, 0.1928, 0.25], ["Sr", "8f", 0.2477, 0.0704, 0.9007], ["Fe", "8f", 0.1321, 0.2965, 0.6031], ["N", "4e", 0, 0.5896, 0.25], ["N", "8f", 0.1405, 0.1404, 0.5159]]}}, "notes_on_the_results": {"notes": ["Through its 5 N, Sr shares edges with 5 Sr and 1 Fe, and corners with 2 Sr (Sr–N–Sr 97 to 170°) and 8 Fe. Through its 3 N, Fe shares edges with 1 Sr and 1 Fe, and corners with 8 Sr and 1 Fe (Fe–N–Fe 89°). That count leaves out Li.", "The formation energy is relative to bcc Li, fcc Sr (ferromagnetic in r²SCAN, unlike the real metal; the moments lower that metal by about 8 meV per Sr atom), ferromagnetic bcc Fe and N₂ molecules.", "The relaxed crystal is itself among the listed phases, one from the Materials Project, and the Materials Project or the COD lists a sample in its space group.", "The band gap is indirect, from Γ to a point near k = (0.27, 1, −0.48). The least direct gap lies at a point near k = (0.45, 0.05, −0.44). Here k is in the reciprocal axes of the conventional cell.", "Without a U, the gap in r²SCAN of a compound with moments on an open d shell can be several times too narrow."]}, "run_times": {"relaxation_and_ground_state": ["r²SCAN single point, 3 runs (16 atoms): from 14 s to 18 s (both of those: 36 k-points, spin-polarised) on 4 vCPUs (AMD EPYC), summing to 47 s.", "r²SCAN single point, 30 runs (spin-polarised): from 10 s (16 atoms, 128 k-points, light settings) to 28 s (32 atoms, 90 k-points) on 16 vCPUs (AMD EPYC), summing to 9.3 min.", "r²SCAN relaxation, 5 runs (spin-polarised): from 25 s (16 atoms, 180 k-points, 6 steps) to 63 s (32 atoms, 60 k-points, 6 steps) on 16 vCPUs (AMD EPYC), summing to 3.2 min.", "r²SCAN single point (16 atoms, 36 k-points, spin-polarised): 8 s on 4 vCPUs (AMD EPYC 9R45).", "r²SCAN relaxation (16 atoms, 180 k-points, spin-polarised, 7 steps): 4.4 min on 4 vCPUs (AMD EPYC 7R43).", "r²SCAN single point with band energies, 3 runs (16 atoms, 180 k-points, spin-polarised): from 23 s (bands at 25 k-points) to 57 s (bands at 146 k-points) on 16 vCPUs (AMD EPYC), summing to 1.8 min.", "Together these used 4.2 vCPU-hours."]}}